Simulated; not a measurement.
{"formula": "Y2HfAu6", "space_group": "C2/m", "property": "Mössbauer parameters", "of": {"nucleus": "197Au"}, "method": {"name": "r²SCAN", "program": "dft", "known_error": "Those of linear gold(I) were 11 to 38% too small, and those of square-planar gold(III) up to 1.9 mm/s off, most of all where the measured one is near zero."}, "notes": ["Spin–orbit coupling is left out, which can move the gradients at and beside Hf and Au. In our tests it moved some heavy elements' by next to nothing, and Bi's in Bi₂Se₃ by over half.", "Where the asymmetry is near 1, the signs and Vzz's axis say little.", "The line was fitted to shifts from −1.47 to +2.45 mm/s, so one outside that range may be further off."], "structure": {"cell": {"a": 5.148, "b": 16.05, "c": 5.12, "beta": 120.22}, "sites": [["Y", "4g", 0, 0.3337, 0], ["Hf", "2c", 0, 0, 0.5], ["Au", "4i", 0.3389, 0, 0.1686], ["Au", "8j", 0.1617, 0.1583, 0.335]], "relaxed_in": "r²SCAN", "starting_structure": "a calculated one from the Alexandria database"}, "values": {"sites": {"Au1": {"isomer_shift_mm_per_s": null, "quadrupole_splitting_mm_per_s": -1.1, "Vzz_1e21_V_per_m2": -9.29, "asymmetry": 0.85, "Vzz_axis": "along its bonds to Au and Hf"}, "Au2": {"isomer_shift_mm_per_s": null, "quadrupole_splitting_mm_per_s": -1.76, "Vzz_1e21_V_per_m2": -14.9, "asymmetry": 0.84, "Vzz_axis": "at 32° to its shortest bond (to Au)"}}}, "ground_state": {"method": "r²SCAN", "program": "dft", "energy_above_hull_meV_per_atom": 88, "magnetic_order": "none"}, "notes_on_the_results": {"notes": ["The parameters are for atoms at rest. Velocities are for the γ ray of 77.3 keV. The splitting has the sign of eQVzz, for the ground level's tabulated quadrupole moment Q of +547 mb (Stone, IAEA, INDC(NDS)-0833, 2021). A site's number counts its element's sites in the structure's order.", "At Au1 the isomer shift comes out as +4.18 mm/s.", "At Au2 the isomer shift comes out as +4.99 mm/s.", "By Löwdin's projections in the DFT code, Au1's d orbitals hold 9.60 electrons, and dxy + dx²−y² − (dxz + dyz)/2 − dz² is +0.04, with z along the axis of Vzz; Au2's d orbitals hold 9.62 electrons, and dxy + dx²−y² − (dxz + dyz)/2 − dz² is +0.03, with z along the axis of Vzz. These counts move charge from anions to cations, so they compare only between sites with like neighbours, and to about 0.03 electron. A positive imbalance makes Vzz more positive, but uneven p orbitals, which aren't counted, often outweigh it.", "The isomer shift is against a source in Pt, from the density at the nucleus by a straight line that is fitted to the measured shifts of 12 sites. It misses those by nearly a fifth of their range, so the shift isn't given as a value."]}, "run_times": {"this_property": ["r²SCAN single point with electric field gradients (9 atoms, 2,304 k-points): 61 s on 16 vCPUs (Intel Xeon).", "r²SCAN single point with electric field gradients on a coarser k-mesh as a check (9 atoms, 1,080 k-points): 85 s on 4 vCPUs (Intel Xeon).", "r²SCAN single point (9 atoms, 480 k-points): 22 s on 16 vCPUs (AMD EPYC).", "Together these used 28 vCPU-minutes."]}}